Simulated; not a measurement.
{"formula": "KSb3O4Cl2", "space_group": "Amm2", "property": "effective masses", "method": {"name": "r²SCAN without spin–orbit coupling or phonons, as the bare bands' conductivity masses, averaged over each edge's carriers at 300 K", "program": "The DFT code and BoltzTraP2 26.3.1", "known_error": "In our tests against HSE06 with spin–orbit coupling, r²SCAN's mean masses were 8% off for the electrons of 12 semiconductors and 13% off for the holes of nine, which were mostly too light."}, "notes": ["A carrier's mass is the harmonic mean over directions.", "The distance to the next band is the least at one k-point, among the states within 0.1 eV of the edge.", "Spin–orbit coupling on its heavy atoms can change the masses markedly.", "Coordinates of k are in the reciprocal axes of the conventional cell.", "The remaining notes are on the crystal's structure and ground state.", "The gap in r²SCAN is typically 20 to 30% too narrow, by our tests."], "caution": "Some of these results are doubtful; see the notes after them.", "structure": {"cell": {"a": 5.388, "b": 5.381, "c": 12.714}, "sites": [["K", "2a", 0, 0, 0], ["Sb", "2a", 0, 0, 0.2733], ["Sb", "2b", 0.5, 0, 0.4358], ["Sb", "2b", 0.5, 0, 0.7694], ["O", "8f", 0.2624, 0.2372, 0.3525], ["Cl", "2a", 0, 0, 0.6306], ["Cl", "2b", 0.5, 0, 0.1146]], "relaxed_in": "r²SCAN", "starting_structure": "a calculated one, made by putting other elements into a structure from the Materials Project or the Crystallography Open Database and relaxing it with the learned potential PET-OMat"}, "values": {"electron_mass_mₑ": 0.66, "electron_masses_by_direction_mₑ": {"along a": 0.43, "along b": 0.45, "along c": 49}, "electron_density_of_states_mass_mₑ": 1.6, "effective_density_of_conduction_states_at_300_K_per_cm3": 5.2e+19, "conduction_bottom_at": "zone-boundary point k = (0, 0, 1)", "distance_to_the_next_conduction_band_eV": 0.84, "hole_mass_mₑ": 1.7, "hole_masses_by_direction_mₑ": {"along b": 0.97, "along c": 2.1, "along a": 4.4}, "hole_density_of_states_mass_mₑ": 3.0, "effective_density_of_valence_states_at_300_K_per_cm3": 1.3e+20, "valence_top_at": "near k = (0.5, 0.39, 1)", "distance_to_the_next_valence_band_eV": 0.24}, "ground_state": {"method": "r²SCAN", "program": "dft", "energy_above_hull_meV_per_atom": 44, "magnetic_order": "none"}, "notes_on_the_results": {"notes": ["HSE06 puts the conduction bottom at Γ, so the electrons' masses may differ from these."]}, "run_times": {"this_property": ["r²SCAN single point with band energies, 2 runs (10 atoms, 75 k-points): 13 s (bands at 1 k-point) and 21 s (bands at 62 k-points) on 4 vCPUs (Intel Xeon).", "r²SCAN single point with band energies, 5 runs (10 atoms, 75 k-points): from 9 s (bands at 196 k-points) to 27 s (bands at 320 k-points) on 16 vCPUs (Intel Xeon), summing to 80 s.", "BoltzTraP2, band interpolation and Boltzmann transport (10 atoms, 3 bands, 746 irreducible k-points): 22 s on 4 vCPUs (Intel Xeon).", "Together these used 25 vCPU-minutes."]}}